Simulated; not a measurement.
{"formula": "Au4SiBi", "space_group": "Cmcm", "property": "plasma frequency and Fermi velocity", "method": {"name": "r²SCAN", "program": "The DFT code and BoltzTraP2 26.3.1", "known_error": "In our tests on 28 metals, its plasma frequencies missed the measured ones by 13% in the median and were mostly too high, most of all in the magnets Fe and FeSn, at 1.7 and 2.6 times the measured."}, "notes": ["BoltzTraP2 interpolated the bands from 362 irreducible k-points. The sums over the Fermi surface are at 300 K, without spin–orbit coupling. The plasma frequency is Drude's, unscreened. All electrons are taken to have one mean free path λ, which isn't calculated. Correlations that make electrons heavier are left out."], "values": {"plasma_frequency_eV": 4.34, "rms_fermi_velocity_1e5_m_per_s": 6.95, "resistivity_times_mean_free_path_1e-16_ohm_m2": 19.8, "lowest_plasma_frequency_eV": 3.73, "highest_plasma_frequency_eV": 5.19, "resistivity_times_mean_free_path_along_best_axis_1e-16_ohm_m2": 15.0, "resistivity_times_mean_free_path_along_worst_axis_1e-16_ohm_m2": 25.5}, "structure": {"cell": {"a": 4.5, "b": 19.978, "c": 5.623}, "sites": [["Au", "4a", 0, 0, 0], ["Au", "4c", 0, 0.4423, 0.25], ["Au", "8f", 0, 0.2074, 0.0026], ["Si", "4c", 0, 0.8917, 0.25], ["Bi", "4c", 0, 0.6384, 0.25]], "relaxed_in": "r²SCAN", "starting_structure": "a calculated one from the Alexandria database"}, "ground_state": {"method": "r²SCAN", "program": "dft", "energy_above_hull_meV_per_atom": 72, "magnetic_order": "none"}, "notes_on_the_results": {"notes": ["The plasma frequency is 5.19 eV along a, 3.95 along c and 3.73 along b, with a root mean square of 4.34. On their own k-mesh, these sums have 0.31 states per eV and atom at the Fermi level.", "The resistivity times λ is 15.0 × 10⁻¹⁶ Ω m² along a, 22.0 along c and 25.5 along b, with a harmonic mean of 19.8.", "The remaining notes are on the crystal's structure and ground state.", "Spin–orbit coupling takes the ground state's density of states at the Fermi level from 0.30 to 0.36 per eV per atom."]}, "run_times": {"this_property": ["r²SCAN single point with band energies, 5 runs (12 atoms, 216 k-points): from 16 s (bands at 168 k-points) to 57 s (bands at 320 k-points) on 16 vCPUs (Intel Xeon), summing to 2.5 min.", "BoltzTraP2, band interpolation and Boltzmann transport, 3 runs (12 atoms, 7 bands): from 5 s (68 irreducible k-points) to 6 s (362 irreducible k-points) on 4 vCPUs (AMD EPYC), summing to 17 s.", "Together these used 41 vCPU-minutes."]}}